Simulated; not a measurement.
{"formula": "C11H18N2O2", "space_group": "P-1", "property": "relaxed structure and formation energy", "method": {"name": "r²SCAN+rVV10", "program": "dft", "known_error": "On molecular and organic crystals with hydrogen in our tests, none with a Hubbard U, it put 14 formation energies 0.1 eV per atom below their measured enthalpies, and made volumes 5% too small, on average. Its competing phases and elements may have used any of our builds. Put on one zero, their energies agreed within 0.13 meV per atom in nine of ten, but about one magnetic run in fifty ended in another state."}, "notes": ["The hull is built from a list of measured and predicted phases of these elements, in the same method. Most of those were relaxed by a learned potential and then loosely by DFT, which in a few left the potential's cell as it was.", "The formation energy leaves out zero-point energy, which matters with so much hydrogen, and in our tests those of compounds rich in N–H bonds lay 0.06 to 0.19 eV per atom below their measured enthalpies.", "The cohesive energy is relative to free atoms, and not to free molecules.", "An organic compound can lie far above the hull and still keep, since its bonds change only over high barriers.", "The groups are judged by their atoms' distances, and leave out bonds to metals.", "A label such as C1 counts that element's sites, in the structure's order.", "The formation energy is relative to graphite, H₂ molecules, O₂ molecules and N₂ molecules.", "Our list of phases has no other structure of this formula, so none was compared.", "In a crystal of molecules, the gap in r²SCAN+rVV10 was typically 35 to 45% narrower than by G₀W₀ in our tests."], "structure": {"cell": {"a": 5.896, "b": 9.643, "c": 9.791, "alpha": 109.31, "beta": 90.18, "gamma": 96.03}, "sites": [["C", "2i", 0.0016, 0.1306, 0.2839], ["C", "2i", 0.0283, 0.7008, 0.1577], ["C", "2i", 0.0427, 0.4751, 0.7005], ["C", "2i", 0.0925, 0.0343, 0.7691], ["C", "2i", 0.1061, 0.8657, 0.2088], ["C", "2i", 0.1327, 0.3498, 0.7395], ["C", "2i", 0.25, 0.9169, 0.3507], ["C", "2i", 0.264, 0.9097, 0.1018], ["C", "2i", 0.2629, 0.1393, 0.294], ["C", "2i", 0.3742, 0.3967, 0.8065], ["C", "2i", 0.3869, 0.2935, 0.3424], ["H", "2i", 0.0319, 0.5704, 0.7983], ["H", "2i", 0.0475, 0.815, 0.7914], ["H", "2i", 0.0555, 0.3289, 0.9496], ["H", "2i", 0.0593, 0.8117, 0.6093], ["H", "2i", 0.1261, 0.5606, 0.3532], ["H", "2i", 0.1387, 0.2566, 0.6388], ["H", "2i", 0.1559, 0.5125, 0.6283], ["H", "2i", 0.1803, 0.6426, 0.142], ["H", "2i", 0.1884, 0.0651, 0.8725], ["H", "2i", 0.2076, 0.0596, 0.6913], ["H", "2i", 0.3286, 0.3581, 0.4476], ["H", "2i", 0.3539, 0.3478, 0.2641], ["H", "2i", 0.3786, 0.4999, 0.8981], ["H", "2i", 0.4513, 0.1067, 0.4699], ["H", "2i", 0.4339, 0.3129, 0.8462], ["H", "2i", 0.4594, 0.1017, 0.0996], ["H", "2i", 0.4294, 0.7106, 0.6488], ["H", "2i", 0.4949, 0.4142, 0.7279], ["O", "2i", 0.3028, 0.8327, 0.4141], ["O", "2i", 0.3183, 0.8211, 0.9865], ["N", "2i", 0.3175, 0.0628, 0.3945], ["N", "2i", 0.3352, 0.0549, 0.1501]], "relaxed_in": "r²SCAN+rVV10", "before_relaxation": {"source": "a measured one from the Crystallography Open Database", "space_group": "P-1", "cell": {"a": 6.018, "b": 9.788, "c": 9.934, "alpha": 108.98, "beta": 90.14, "gamma": 96.23}, "sites": [["C", "2i", 0.0113, 0.132, 0.2844], ["C", "2i", 0.0345, 0.7083, 0.1598], ["C", "2i", 0.0419, 0.47, 0.7049], ["C", "2i", 0.0826, 0.0305, 0.7671], ["C", "2i", 0.1116, 0.8712, 0.2108], ["C", "2i", 0.1272, 0.3441, 0.7414], ["C", "2i", 0.2529, 0.9205, 0.3501], ["C", "2i", 0.2652, 0.9147, 0.1046], ["C", "2i", 0.2676, 0.1408, 0.2943], ["C", "2i", 0.3628, 0.3892, 0.8092], ["C", "2i", 0.389, 0.2932, 0.3419], ["H", "2i", 0.0351, 0.5525, 0.7924], ["H", "2i", 0.0349, 0.8207, 0.7837], ["H", "2i", 0.0402, 0.3185, 0.9356], ["H", "2i", 0.0463, 0.8178, 0.6212], ["H", "2i", 0.1078, 0.5612, 0.3409], ["H", "2i", 0.1336, 0.2614, 0.6508], ["H", "2i", 0.1439, 0.4994, 0.6399], ["H", "2i", 0.1681, 0.6555, 0.1491], ["H", "2i", 0.1698, 0.0539, 0.858], ["H", "2i", 0.1844, 0.0504, 0.6959], ["H", "2i", 0.3374, 0.3487, 0.4352], ["H", "2i", 0.3579, 0.3411, 0.2724], ["H", "2i", 0.3637, 0.4778, 0.8917], ["H", "2i", 0.3954, 0.1092, 0.4744], ["H", "2i", 0.41, 0.311, 0.8401], ["H", "2i", 0.4218, 0.0996, 0.1014], ["H", "2i", 0.4497, 0.7114, 0.651], ["H", "2i", 0.4661, 0.4077, 0.7394], ["O", "2i", 0.302, 0.838, 0.4138], ["O", "2i", 0.3156, 0.8285, 0.9904], ["N", "2i", 0.3219, 0.064, 0.3925], ["N", "2i", 0.3373, 0.0579, 0.1525]]}}, "values": {"formation_energy_eV_per_atom": -0.272, "energy_above_hull_meV_per_atom": 93, "cohesive_energy_eV_per_atom": 4.58, "band_gap_eV": 4.68, "gap_is_direct": false, "least_direct_gap_eV": 4.7, "density_g_per_cm3": 1.34, "volume_Å3_per_atom": 7.91, "magnetic_order": "none", "covalent_groups_of_non_metals_per_formula_unit": {"C11H18N2O2": 1}, "dimensions_of_bonding": 0, "is_polar": false, "nearest_neighbours_Å": {"H–N": 1.03, "C–H": 1.09, "C–O": 1.24, "C–N": 1.34, "C–C": 1.51}, "neighbours": {"C1, C2 and C4": "2 H at 1.09 Å (106 to 109° apart) and 2 C at 1.52 to 1.56 Å (C–C–C 107 to 115°)", "C3, C10 and C11": "3 H at 1.09 Å and 1 C at 1.51 to 1.53 Å", "C5": "4 C at 1.52 to 1.56 Å", "C6": "1 H at 1.10 Å and 3 C (1 at 1.52, 1 at 1.53 and 1 at 1.54 Å)", "C7 and C8": "1 O at 1.24 Å, 1 N at 1.34 Å (O–C–N 124 to 125°) and 1 C at 1.53 to 1.54 Å", "C9": "2 N at 1.46 and 1.47 Å and 2 C at 1.51 and 1.54 Å", "H1, H2, H3, H4, H5, H6, H7, H8, H9, H10, H11, H12, H13, H15, H17 and H18": "1 C at 1.09 to 1.10 Å", "H14 and H16": "1 N at 1.03 Å, facing 1 O at 1.76 to 1.79 Å (N–H···O 174 to 178°)", "O1 and O2": "1 C at 1.24 Å", "N1 and N2": "1 H at 1.03 Å and 2 C at 1.34 to 1.47 Å (C–N–C 116°)"}, "lowest_mixture_of_other_formulas": [{"formula": "NH3·H2O", "space_group": "Pbca", "share_of_atoms": 0.424, "formation_energy_eV_per_atom": -0.675}, {"formula": "CH4", "space_group": "I-43m", "share_of_atoms": 0.303, "formation_energy_eV_per_atom": -0.258, "structure_is_from": "the Materials Project"}, {"formula": "C", "share_of_atoms": 0.273}], "energy_above_that_mixture_meV_per_atom": 93}, "measured": ["Measured at 90 K: a = 6.018 Å, b = 9.788 Å, c = 9.934 Å, α = 108.98°, β = 90.14° and γ = 96.23° (Brewer et al., Crystal Growth & Design, 2004; COD 4505310). The relaxed volume is 5.0% smaller. In the measured cell, the relaxed fractional coordinates put every atom but H within 0.11 Å of its measured place, and every H within 0.35 Å. A measured place of H is often rough, above all where it was found with X-rays, which hardly see H and put it too near the atom that it is bonded to."], "notes_on_the_results": {"notes": ["DFT reaches this structure both by itself and after a learned potential has taken the relaxation's first steps. No distortion of lower symmetry was looked for, except any that an order of spins or orbitals brings, so the crystal may be unstable against one.", "Its volume ends 5% smaller than in the measured structure from which it began. The calculation leaves out thermal and zero-point expansion.", "The strongest bonds, judged by their lengths, form separate C₁₁H₁₈O₂N₂ groups, and the shortest contact between those is H–O at 1.76 Å. Between atoms other than H it is O–N at 2.79 Å.", "No moments survive from a start with parallel spins.", "The band gap is indirect, from the zone-boundary point k = (0, 0.5, 0) to the zone-boundary point k = (0, 0, 0.5). The least direct gap lies at Γ. Here k is in the reciprocal axes of the conventional cell."]}, "run_times": {"relaxation_and_ground_state": ["The learned potential PET-MAD, first guess at the structure, which DFT may not use (66 atoms): 76 s on 4 vCPUs (AMD EPYC).", "r²SCAN+rVV10 single point, 2 runs (66 atoms, 24 k-points, spin-polarised): 13 to 14 s each on 16 vCPUs (AMD EPYC).", "r²SCAN+rVV10 relaxation, 4 runs (66 atoms): from 13 s (12 k-points, 10 steps) to 31 s (24 k-points, 12 steps) on 16 vCPUs (AMD EPYC), summing to 71 s.", "r²SCAN+rVV10 single point with band energies, 2 runs (66 atoms, 24 k-points): 12 s (bands at 37 k-points) and 19 s (bands at 86 k-points) on 16 vCPUs (AMD EPYC).", "Together these used 39 vCPU-minutes."]}}